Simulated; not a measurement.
{"material": "amorphous SiO₂/largely crystalline HfO₂ with an oxide layer of 75% Gd and 25% In", "family": "dipole layers between amorphous silica and largely crystalline hafnia", "design": {"dopant": "Gd", "codopant": "In", "share": 25}, "added_cations_1e14_per_cm2": {"Gd": 5.44, "In": 1.81}, "method": "Learned potentials made this structure. NEP89 quenched the two films, and PET-MAD relaxed them, and then, with every mass set to 25 u, melted the middle of the stack at 5000 K, held it at 3200 K for 4.5 ps, cooled it to 1400 K in 9 ps and then to 100 K, and relaxed it. r²SCAN in VASP at 420 eV (PAW, Γ point, dipole correction) then relaxed it for up to 12 steps, towards 0.12 eV/Å. Atoms tagged 0 stayed where the potentials put them, and those tagged 2 moved as one body. A threshold shift is the vacuum step of a blank, which is the same stack with a layer of HfO₂, less this stack's. The learned potential is poor for open 4f shells, so it melted Y in place of Gd, and only the DFT relaxation tells the two apart. There Gd is trivalent, with its 4f electrons held in the core, so their levels are left out of the gap. Our DFT code has no PAW file of Eu, Gd or Yb with 4f in the core, so VASP calculated these cells. The undoped ones are our DFT code's.", "check_against_measurements": "This method missed its check: for six elements, differences between mean shifts were 0.32 V off, where 0.25 was allowed and predicting no change gives 0.44. That supports a large change's direction, and not its size. The other quantities are unchecked. Measured with Gd alone, in other stacks: about −0.35 V from a cap of unknown dose, though +0.11 V without the gate's silicon overlayer (Caraveo-Frescas et al., Applied Physics Letters, 2012). No measured shift was compared for In.", "limits": "There is no silicon channel, gate metal or fixed charge, and the layer was put at the interface by hand. The potentials have no explicit long-range electrostatics. PET-MAD's energies favour large dipoles more than r²SCAN's do, so it probably exaggerates differences between layers. The slab's free faces can set its gap. The melt's height is fixed by an assumed volume for each oxide, which the added thickness mostly repeats.", "note": "This is one small glass. Its step scatters from glass to glass by 0.6 to 1.2 V, depending on the layer, so only the mean of many is a prediction. A state's shares are of its weight inside VASP's PAW spheres, and another division would give other shares.", "zero_of_the_shifts": "The blank only adds HfO₂ to HfO₂, which should shift nothing, yet its vacuum step lies 0.26 ± 0.05 V from that of the stack with no layer, for an unknown cause. So the zero of these shifts is unsure by about that much, and those from the blank were mostly more negative than the measured ones.", "threshold_shift_of_all_cells_V": {"mean": -0.324, "standard_error": 0.075, "cells": 127, "mean_from_the_stack_with_no_layer": -0.064}, "r2SCAN": {"vacuum_step_hafnia_less_silica_eV": -1.347, "slab_gap_eV": 3.753, "highest_filled_state_shares": {"O": 0.94, "Si": 0.0, "Hf": 0.04, "In": 0.0, "Gd": 0.02}, "lowest_empty_state_shares": {"O": 0.37, "Si": 0.0, "Hf": 0.18, "In": 0.38, "Gd": 0.07}, "threshold_shift_V": -0.178, "largest_force_left_eV_per_angstrom": 0.495, "dopants": {"Gd": {"effective_coordination_number": 5.1, "oxygen_bond_angstrom": 2.283, "share_of_its_oxygens_on_Si": 0.35, "share_of_its_oxygens_on_Hf": 0.61}, "In": {"effective_coordination_number": 4.96, "oxygen_bond_angstrom": 2.149, "share_of_its_oxygens_on_Si": 0.22, "share_of_its_oxygens_on_Hf": 1.0}}, "Si_O_Si_bridges": 43, "oxygens_on_one_Si": 10, "O_O_bonds": 0}, "structure_from_the_learned_potentials": {"cell_angstrom": [10.5, 10.5, 29.0], "elements": "O Si Si O O O Si O O O O Si O Si Si O Si Si O O O Si Si O O O O O O O O O Si O O O Si Si O O O Si O O O O Si O Si O Si O O O O Si O O Si Si O O Si Si O O Si O Si O O O Hf O O Hf O O Hf O O O Hf Hf Hf O O Hf O O Hf O O Hf O O O Hf O O O O O O Hf Hf O O O O O O O O O O O Hf Hf O O O O O O Hf Hf O O Hf O O Hf Hf Hf O O O O Hf O Hf Hf Hf O In O In Gd O O Gd O Gd O Gd O O O O Gd Gd O O", "tags": "11011110011110101111101110110111100101000000001100000110011111001001000012212211222112212211122211111112211121121222122111212212221122222111122111111111111111111111", "positions_angstrom": [[1.399, 2.587, 9.634], [1.946, 9.759, 8.865], [0.545, 3.571, 8.72], [2.723, 1.885, 11.588], [10.432, 4.558, 9.831], [7.733, 2.878, 12.038], [4.294, 1.53, 11.639], [4.433, 6.752, 5.133], [5.133, 9.379, 5.629], [8.506, 9.161, 10.311], [4.894, 5.527, 9.353], [10.001, 5.908, 10.614], [8.322, 8.526, 12.99], [8.955, 9.348, 6.77], [5.369, 6.755, 12.26], [5.259, 4.156, 5.189], [2.488, 6.114, 10.894], [7.569, 8.991, 11.675], [1.459, 7.694, 15.488], [4.755, 1.012, 10.164], [9.096, 5.656, 11.887], [8.358, 6.497, 8.023], [2.026, 6.273, 16.137], [6.094, 5.268, 11.997], [2.581, 4.504, 11.144], [4.256, 7.725, 7.57], [9.078, 6.65, 9.47], [0.936, 6.59, 11.158], [6.817, 6.023, 7.947], [5.149, 2.926, 11.876], [0.618, 5.87, 16.929], [3.782, 6.716, 11.738], [4.19, 0.18, 8.88], [9.848, 2.943, 7.746], [9.446, 10.3, 7.984], [3.17, 6.762, 17.209], [4.066, 5.213, 5.567], [1.729, 3.1, 11.168], [5.896, 3.523, 7.599], [5.955, 1.586, 5.674], [10.474, 4.151, 5.456], [6.244, 3.152, 6.053], [1.408, 8.662, 7.807], [2.59, 8.597, 5.566], [10.284, 9.016, 5.844], [8.441, 7.936, 7.343], [6.479, 3.782, 11.44], [0.667, 10.033, 9.85], [6.064, 0.06, 6.287], [7.864, 3.404, 5.867], [1.165, 8.214, 6.274], [2.559, 4.74, 5.119], [1.379, 4.453, 7.623], [9.135, 1.14, 10.44], [4.429, 0.592, 12.96], [1.242, 4.994, 6.071], [0.971, 6.608, 6.102], [2.611, 6.529, 9.318], [8.391, 1.353, 11.888], [9.545, 10.261, 9.634], [6.219, 7.997, 11.55], [6.872, 3.973, 9.882], [9.262, 3.897, 6.531], [3.867, 6.323, 8.36], [2.735, 0.562, 8.148], [5.434, 0.229, 7.787], [4.122, 8.143, 5.972], [3.396, 9.367, 9.587], [6.134, 4.733, 8.661], [9.126, 5.378, 7.173], [7.634, 10.082, 6.13], [3.843, 5.244, 7.166], [3.765, 1.113, 14.767], [5.592, 7.712, 22.064], [5.591, 10.435, 21.87], [10.175, 4.006, 17.174], [9.092, 7.711, 22.062], [7.344, 5.225, 23.825], [10.019, 7.704, 16.488], [7.29, 1.782, 20.262], [9.094, 10.434, 21.871], [0.341, 2.784, 23.875], [9.092, 3.932, 23.452], [9.11, 2.021, 19.501], [5.497, 2.715, 19.73], [3.841, 5.226, 23.825], [9.09, 2.461, 22.062], [4.451, 5.54, 18.334], [3.841, 8.034, 23.877], [7.341, 2.784, 23.881], [8.909, 8.745, 19.864], [0.337, 8.387, 20.32], [6.0, 6.943, 18.125], [9.093, 9.181, 23.454], [0.342, 8.033, 23.877], [0.343, 10.476, 23.828], [8.031, 4.779, 17.024], [2.186, 2.513, 19.547], [1.184, 8.908, 17.871], [4.168, 6.559, 20.116], [9.239, 4.11, 19.166], [8.887, 6.695, 15.243], [1.915, 0.697, 18.695], [0.341, 5.226, 23.825], [2.092, 3.931, 23.452], [6.72, 3.13, 16.202], [3.894, 1.548, 20.265], [10.108, 3.611, 15.199], [7.342, 10.474, 23.828], [6.238, 4.548, 19.251], [7.362, 1.251, 15.799], [9.094, 5.185, 21.868], [1.354, 3.356, 17.971], [2.093, 10.434, 21.87], [5.592, 5.186, 21.869], [5.592, 2.46, 22.065], [7.444, 7.063, 20.312], [5.592, 3.932, 23.452], [7.341, 6.596, 22.352], [0.383, 1.934, 20.348], [9.324, 1.111, 13.198], [6.976, 4.368, 14.591], [2.092, 2.46, 22.063], [9.776, 9.614, 15.946], [3.842, 2.784, 23.878], [3.842, 1.345, 22.353], [7.873, 5.586, 18.887], [7.342, 8.033, 23.879], [2.091, 5.185, 21.869], [2.092, 9.181, 23.453], [9.507, 2.073, 17.5], [9.416, 10.491, 18.998], [0.341, 6.596, 22.351], [5.593, 9.182, 23.454], [0.34, 1.345, 22.352], [2.091, 7.712, 22.061], [3.842, 10.475, 23.829], [4.37, 10.156, 16.188], [5.206, 4.87, 16.5], [1.959, 9.457, 19.762], [9.02, 7.398, 18.269], [7.341, 1.346, 22.354], [3.841, 6.596, 22.351], [5.534, 8.089, 19.827], [3.761, 3.823, 19.162], [2.713, 9.079, 16.494], [7.235, 0.141, 12.013], [0.302, 0.388, 17.258], [8.924, 4.934, 13.818], [6.975, 8.824, 15.924], [5.954, 2.093, 17.928], [0.684, 2.116, 14.059], [6.932, 9.417, 19.212], [6.63, 6.666, 15.747], [5.047, 2.492, 15.288], [4.339, 4.394, 14.359], [3.851, 9.093, 19.361], [0.541, 3.188, 12.235], [1.811, 0.503, 15.544], [2.536, 5.239, 15.081], [8.161, 10.044, 14.511], [6.322, 10.39, 17.262], [2.775, 2.696, 14.163], [5.314, 6.716, 13.895]]}, "structure_after_r2SCAN": {"cell_angstrom": [10.5, 10.5, 29.0], "elements": "O Si Si O O O Si O O O O Si O Si Si O Si Si O O O Si Si O O O O O O O O O Si O O O Si Si O O O Si O O O O Si O Si O Si O O O O Si O O Si Si O O Si Si O O Si O Si O O O Hf O O Hf O O Hf O O O Hf Hf Hf O O Hf O O Hf O O Hf O O O Hf O O O O O O Hf Hf O O O O O O O O O O O Hf Hf O O O O O O Hf Hf O O Hf O O Hf Hf Hf O O O O Hf O Hf Hf Hf O In O In Gd O O Gd O Gd O Gd O O O O Gd Gd O O", "tags": "11011110011110101111101110110111100101000000001100000110011111001001000012212211222112212211122211111112211121121222122111212212221122222111122111111111111111111111", "positions_angstrom": [[1.411, 2.604, 9.656], [1.971, 9.751, 8.853], [0.545, 3.571, 8.72], [2.719, 1.944, 11.66], [10.445, 4.556, 9.832], [7.784, 2.844, 11.966], [4.31, 1.57, 11.623], [4.433, 6.752, 5.133], [5.133, 9.379, 5.629], [8.593, 9.144, 10.3], [4.892, 5.521, 9.351], [10.014, 5.917, 10.59], [8.409, 8.451, 12.949], [8.955, 9.348, 6.77], [5.446, 6.805, 12.22], [5.259, 4.156, 5.189], [2.545, 6.151, 10.9], [7.656, 8.973, 11.655], [1.968, 7.739, 15.346], [4.702, 1.097, 10.117], [9.056, 5.667, 11.819], [8.358, 6.497, 8.023], [2.504, 6.293, 15.96], [6.067, 5.246, 11.998], [2.694, 4.535, 11.049], [4.256, 7.725, 7.57], [9.128, 6.668, 9.436], [0.964, 6.55, 11.18], [6.817, 6.023, 7.947], [5.206, 2.94, 11.852], [1.109, 5.886, 16.765], [3.838, 6.761, 11.74], [4.187, 0.207, 8.859], [9.848, 2.943, 7.746], [9.446, 10.3, 7.984], [3.674, 6.756, 17.029], [4.066, 5.213, 5.567], [1.781, 3.192, 11.152], [5.896, 3.523, 7.599], [5.955, 1.586, 5.674], [10.474, 4.151, 5.456], [6.244, 3.152, 6.053], [1.408, 8.662, 7.807], [2.59, 8.597, 5.566], [10.284, 9.016, 5.844], [8.441, 7.936, 7.343], [6.554, 3.788, 11.42], [0.708, 10.024, 9.853], [6.064, 0.06, 6.287], [7.864, 3.404, 5.867], [1.165, 8.214, 6.274], [2.559, 4.74, 5.119], [1.379, 4.453, 7.623], [9.179, 1.156, 10.356], [4.529, 0.567, 12.87], [1.242, 4.994, 6.071], [0.971, 6.608, 6.102], [2.63, 6.584, 9.329], [8.497, 1.361, 11.828], [9.593, 10.255, 9.612], [6.298, 8.008, 11.465], [6.921, 4.004, 9.865], [9.262, 3.897, 6.531], [3.867, 6.323, 8.36], [2.733, 0.56, 8.119], [5.434, 0.229, 7.787], [4.122, 8.143, 5.972], [3.428, 9.383, 9.579], [6.134, 4.733, 8.661], [9.126, 5.378, 7.173], [7.634, 10.082, 6.13], [3.843, 5.244, 7.166], [4.169, 1.149, 14.733], [6.152, 7.822, 21.868], [6.15, 10.545, 21.675], [10.725, 3.995, 17.05], [9.651, 7.821, 21.867], [7.903, 5.335, 23.63], [10.555, 7.736, 16.344], [7.823, 1.856, 20.079], [9.654, 10.545, 21.675], [0.9, 2.895, 23.68], [9.651, 4.042, 23.256], [9.66, 2.065, 19.366], [6.045, 2.829, 19.586], [4.4, 5.336, 23.63], [9.649, 2.571, 21.867], [4.991, 5.584, 18.174], [4.4, 8.144, 23.682], [7.901, 2.894, 23.685], [9.464, 8.765, 19.701], [0.889, 8.381, 20.17], [6.516, 6.991, 17.943], [9.652, 9.292, 23.258], [0.902, 8.144, 23.681], [0.902, 10.586, 23.632], [8.562, 4.784, 16.852], [2.745, 2.535, 19.364], [1.729, 8.908, 17.763], [4.697, 6.639, 19.942], [9.774, 4.15, 19.004], [9.41, 6.784, 15.094], [2.469, 0.703, 18.596], [0.9, 5.336, 23.63], [2.652, 4.042, 23.256], [7.186, 3.179, 16.03], [4.466, 1.629, 20.091], [10.643, 3.503, 15.13], [7.901, 10.584, 23.632], [6.772, 4.648, 19.085], [7.861, 1.313, 15.715], [9.653, 5.295, 21.672], [1.932, 3.364, 17.782], [2.652, 10.544, 21.675], [6.152, 5.296, 21.674], [6.152, 2.571, 21.869], [7.988, 7.089, 20.128], [6.152, 4.042, 23.257], [7.901, 6.707, 22.156], [0.946, 2.038, 20.17], [9.547, 1.168, 13.046], [7.49, 4.433, 14.428], [2.652, 2.57, 21.867], [10.272, 9.637, 15.82], [4.401, 2.895, 23.683], [4.401, 1.455, 22.158], [8.426, 5.626, 18.685], [7.902, 8.143, 23.684], [2.65, 5.295, 21.673], [2.652, 9.291, 23.257], [10.053, 2.09, 17.399], [9.994, 10.524, 18.885], [0.9, 6.706, 22.156], [6.152, 9.292, 23.258], [0.9, 1.456, 22.157], [2.651, 7.822, 21.865], [4.401, 10.586, 23.633], [4.853, 10.221, 16.109], [5.698, 4.875, 16.358], [2.519, 9.44, 19.619], [9.561, 7.432, 18.11], [7.9, 1.456, 22.158], [4.401, 6.707, 22.156], [6.097, 8.113, 19.647], [4.293, 3.901, 19.041], [3.282, 9.034, 16.417], [7.383, 0.124, 12.014], [0.846, 0.405, 17.142], [9.525, 4.902, 13.739], [7.374, 8.875, 15.857], [6.444, 2.236, 17.774], [1.089, 1.982, 13.918], [7.507, 9.451, 19.119], [7.099, 6.715, 15.523], [5.55, 2.492, 15.096], [4.762, 4.383, 14.166], [4.421, 9.136, 19.137], [0.661, 3.404, 12.288], [2.285, 0.49, 15.463], [2.959, 5.267, 14.886], [8.577, 10.038, 14.443], [6.779, 10.497, 17.211], [3.158, 2.708, 14.152], [5.527, 6.8, 13.844]]}, "run_times": ["melt and quench of 2 cells with the learned potential PET-MAD, 64 runs (164 atoms): 2,525 to 8,018 s each on 4 vCPUs (AMD EPYC, Intel Xeon).", "r²SCAN relaxation in VASP, 128 runs (164 atoms): 1,011 to 12,956 s each on 16 vCPUs (AMD EPYC, Intel Xeon).", "HSE06 single point in VASP, 4 runs (164 atoms): 1,352 to 2,880 s each on 16 vCPUs (AMD EPYC)."]}